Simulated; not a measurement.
{"material": "amorphous SiO₂/largely crystalline HfO₂ with an oxide layer of 75% Ag and 25% C", "family": "dipole layers between amorphous silica and largely crystalline hafnia", "design": {"dopant": "C", "codopant": "Ag", "share": 75}, "added_cations_1e14_per_cm2": {"Ag": 5.44, "C": 1.81}, "method": "Learned potentials made this structure. NEP89 quenched the two films, and PET-MAD relaxed them, and then, with every mass set to 25 u, melted the middle of the stack at 5000 K, held it at 3200 K for 4.5 ps, cooled it to 1400 K in 9 ps and then to 100 K, and relaxed it. r²SCAN at 500 eV (PAW, Γ point, dipole correction) then relaxed it for up to 12 steps, towards 0.12 eV/Å. Atoms tagged 0 stayed where the potentials put them, and those tagged 2 moved as one body. The undoped stacks' and crystalline oxides' values were calculated beforehand in the DFT code, with the same PAW files. A threshold shift is the vacuum step of a blank, which is the same stack with a layer of HfO₂, less this stack's. In trials with C alone, no chain of bonds joined the silica to the hafnia in 12 of 16 cells. The shift of such a cell is that of two separate faces with the oxide between them, and not of a bonded gate stack. About half of the carbon was free CO₂.", "check_against_measurements": "This method missed its check: for six elements, differences between mean shifts were 0.32 V off, where 0.25 was allowed and predicting no change gives 0.44. That supports a large change's direction, and not its size. The other quantities are unchecked. No measured shift was compared for Ag. No measured shift was compared for C.", "limits": "There is no silicon channel, gate metal or fixed charge, and the layer was put at the interface by hand. The potentials have no explicit long-range electrostatics. PET-MAD's energies favour large dipoles more than r²SCAN's do, so it probably exaggerates differences between layers. The slab's free faces can set its gap. The melt's height is fixed by an assumed volume for each oxide, which the added thickness mostly repeats.", "note": "This is one small glass. Its step scatters from glass to glass by 0.6 to 1.2 V, depending on the layer, so only the mean of many is a prediction. A state's shares are as the DFT code divides it among the atoms, and another division would give other shares.", "zero_of_the_shifts": "The blank only adds HfO₂ to HfO₂, which should shift nothing, yet its vacuum step lies 0.26 ± 0.05 V from that of the stack with no layer, for an unknown cause. So the zero of these shifts is unsure by about that much, and those from the blank were mostly more negative than the measured ones.", "threshold_shift_of_all_cells_V": {"mean": -0.906, "standard_error": 0.093, "cells": 125, "mean_from_the_stack_with_no_layer": -0.631}, "r2SCAN": {"vacuum_step_hafnia_less_silica_eV": 0.736, "slab_gap_eV": 1.43, "highest_filled_state_shares": {"O": 0.44, "Si": 0.0, "Hf": 0.03, "C": 0.0, "Ag": 0.52}, "lowest_empty_state_shares": {"O": 0.47, "Si": 0.09, "Hf": 0.0, "C": 0.0, "Ag": 0.43}, "threshold_shift_V": -2.229, "largest_force_left_eV_per_angstrom": 0.093, "dopants": {"Ag": {"effective_coordination_number": 3.07, "oxygen_bond_angstrom": 2.266, "share_of_its_oxygens_on_Si": 0.56, "share_of_its_oxygens_on_Hf": 0.39}, "C": {"effective_coordination_number": 2.42, "oxygen_bond_angstrom": 1.221, "share_of_its_oxygens_on_Si": 0.0, "share_of_its_oxygens_on_Hf": 0.4}}, "Si_O_Si_bridges": 47, "oxygens_on_one_Si": 2, "O_O_bonds": 0}, "HSE06_on_that_structure": {"vacuum_step_hafnia_less_silica_eV": 0.721, "slab_gap_eV": 2.519}, "structure_from_the_learned_potentials": {"cell_angstrom": [10.5, 10.5, 29.0], "elements": "O Si Si O O Si Si O O Si O O Si O O O O O Si O O O O O O O O O Si O O Si O O O Si Si O O O Si O O O Si O O Si O O Si Si Si O Si O O O O Si O O Si Si Si O Si Si O O O O Hf Hf O Hf Hf O O O Hf Hf O O O O O O O O O O Hf O O O Hf Hf Hf O O O O O O Hf O Hf O O O O O O O O O Hf Hf Hf O O O Hf O O O Hf O O Hf Hf Hf O O Hf O O Hf O O Hf O Hf O C C O Ag O Ag Ag O O Ag Ag Ag O O", "tags": "100010111110100100110000101010101110111100001000010111000110101000100110121112112212122212122221121221112221121211222221211111121211212222111122111111111111111", "positions_angstrom": [[10.281, 0.062, 9.984], [2.773, 7.508, 6.071], [5.548, 6.995, 6.875], [3.584, 1.217, 7.816], [2.514, 1.499, 10.145], [3.217, 6.475, 8.582], [9.364, 5.701, 10.447], [2.518, 3.044, 12.186], [4.306, 10.114, 9.942], [4.558, 9.894, 11.546], [8.268, 2.522, 9.202], [2.497, 7.604, 7.671], [2.341, 1.458, 11.785], [8.548, 8.969, 5.913], [0.393, 4.509, 6.65], [10.376, 8.931, 12.12], [6.854, 7.806, 7.387], [10.115, 5.268, 9.013], [3.899, 1.08, 9.359], [4.526, 8.237, 11.805], [9.142, 8.653, 8.484], [6.147, 5.694, 6.114], [2.276, 0.732, 5.684], [8.913, 0.657, 7.45], [9.066, 4.217, 11.104], [10.33, 0.14, 5.306], [0.843, 0.97, 12.2], [8.212, 4.478, 7.357], [10.193, 10.449, 11.618], [4.796, 1.503, 5.534], [8.186, 6.668, 10.171], [2.027, 4.667, 6.604], [3.073, 6.75, 10.133], [8.704, 0.218, 12.142], [5.125, 2.06, 9.743], [0.05, 9.358, 8.904], [5.306, 3.668, 9.533], [3.432, 0.324, 12.292], [6.049, 10.326, 11.991], [2.051, 7.743, 12.241], [6.69, 4.342, 6.814], [7.545, 0.778, 5.19], [4.416, 7.71, 5.919], [2.776, 3.269, 6.194], [7.339, 0.594, 11.375], [5.593, 3.934, 7.956], [2.401, 5.958, 5.636], [9.656, 5.201, 7.465], [9.346, 6.672, 6.854], [7.329, 2.184, 11.61], [8.824, 0.057, 5.918], [3.876, 4.058, 11.991], [0.693, 7.785, 11.357], [0.875, 8.274, 9.81], [1.202, 10.078, 6.011], [2.55, 5.073, 8.092], [4.798, 6.534, 8.236], [0.068, 6.299, 11.38], [3.989, 4.243, 10.301], [6.364, 1.635, 5.947], [6.599, 4.271, 10.27], [6.475, 1.238, 7.529], [7.849, 3.3, 10.588], [3.366, 1.736, 6.301], [7.773, 1.135, 8.512], [0.888, 9.844, 7.602], [3.372, 7.035, 11.689], [8.456, 7.984, 7.179], [6.737, 3.186, 5.702], [3.623, 5.637, 12.432], [7.406, 0.186, 9.785], [1.851, 8.677, 5.418], [4.582, 3.256, 19.627], [4.612, 2.15, 23.384], [1.163, 9.672, 18.084], [7.985, 3.299, 19.708], [9.906, 0.27, 18.145], [2.861, 1.002, 23.808], [1.291, 6.971, 18.032], [8.504, 1.697, 18.66], [2.859, 10.068, 22.281], [6.364, 10.066, 22.279], [2.83, 6.851, 15.49], [4.612, 3.403, 21.802], [8.172, 3.582, 14.889], [6.364, 8.693, 23.749], [9.862, 8.692, 23.76], [8.123, 8.655, 21.798], [6.402, 9.777, 20.166], [2.86, 6.254, 23.81], [4.597, 7.079, 18.077], [4.612, 0.679, 21.994], [9.859, 4.812, 22.285], [8.111, 5.931, 21.99], [6.363, 1.001, 23.807], [2.828, 9.77, 20.149], [8.17, 8.43, 19.729], [4.611, 7.401, 23.381], [1.088, 8.272, 19.625], [1.104, 8.655, 21.798], [8.114, 3.405, 21.801], [9.848, 9.872, 20.1], [8.076, 9.667, 18.102], [4.615, 4.58, 18.125], [1.111, 0.682, 21.992], [2.858, 4.814, 22.288], [4.61, 5.928, 21.995], [1.216, 3.359, 19.603], [6.354, 4.593, 20.135], [6.363, 3.443, 23.756], [2.956, 2.069, 19.901], [8.114, 0.682, 21.989], [6.698, 1.269, 16.578], [9.788, 7.31, 19.808], [1.11, 3.404, 21.805], [2.857, 8.694, 23.749], [6.362, 6.253, 23.808], [8.114, 2.149, 23.383], [6.362, 4.815, 22.284], [6.256, 5.851, 18.35], [4.613, 8.653, 21.798], [7.591, 6.8, 17.244], [4.314, 1.955, 17.765], [6.402, 0.456, 18.382], [9.699, 1.262, 16.359], [0.821, 1.61, 18.719], [9.835, 4.108, 20.044], [8.113, 7.401, 23.38], [6.466, 7.269, 19.787], [9.857, 3.441, 23.759], [8.152, 2.533, 16.533], [2.718, 0.547, 18.579], [1.108, 7.402, 23.382], [2.897, 4.631, 20.17], [9.858, 6.249, 23.81], [9.862, 10.063, 22.283], [9.861, 0.998, 23.81], [1.109, 5.929, 21.994], [4.628, 8.426, 19.658], [7.601, 4.073, 17.883], [6.189, 2.021, 19.66], [2.892, 5.855, 18.446], [2.861, 3.444, 23.76], [1.111, 2.148, 23.387], [0.87, 8.054, 15.187], [3.743, 2.036, 16.56], [1.846, 7.462, 15.35], [2.893, 7.278, 19.963], [1.372, 3.855, 9.951], [2.778, 1.143, 16.462], [7.938, 5.526, 15.609], [0.994, 2.125, 15.472], [5.087, 3.384, 12.648], [4.604, 9.953, 18.279], [6.39, 7.387, 10.84], [6.012, 3.391, 14.598], [9.741, 6.591, 17.47], [1.673, 4.271, 17.954], [4.024, 2.83, 15.676]]}, "structure_after_r2SCAN": {"cell_angstrom": [10.5, 10.5, 29.0], "elements": "O Si Si O O Si Si O O Si O O Si O O O O O Si O O O O O O O O O Si O O Si O O O Si Si O O O Si O O O Si O O Si O O Si Si Si O Si O O O O Si O O Si Si Si O Si Si O O O O Hf Hf O Hf Hf O O O Hf Hf O O O O O O O O O O Hf O O O Hf Hf Hf O O O O O O Hf O Hf O O O O O O O O O Hf Hf Hf O O O Hf O O O Hf O O Hf Hf Hf O O Hf O O Hf O O Hf O Hf O C C O Ag O Ag Ag O O Ag Ag Ag O O", "tags": "100010111110100100110000101010101110111100001000010111000110101000100110121112112212122212122221121221112221121211222221211111121211212222111122111111111111111", "positions_angstrom": [[10.283, 0.063, 9.97], [2.773, 7.508, 6.071], [5.548, 6.995, 6.875], [3.584, 1.217, 7.816], [2.531, 1.517, 10.149], [3.217, 6.475, 8.582], [9.388, 5.69, 10.464], [2.564, 3.058, 12.174], [4.311, 10.113, 9.932], [4.566, 9.896, 11.541], [8.283, 2.518, 9.188], [2.497, 7.604, 7.671], [2.362, 1.471, 11.798], [8.548, 8.969, 5.913], [0.393, 4.509, 6.65], [10.39, 8.934, 12.097], [6.854, 7.806, 7.387], [10.115, 5.268, 9.013], [3.903, 1.087, 9.367], [4.547, 8.24, 11.805], [9.142, 8.653, 8.484], [6.147, 5.694, 6.114], [2.276, 0.732, 5.684], [8.913, 0.657, 7.45], [9.094, 4.202, 11.093], [10.33, 0.14, 5.306], [0.858, 0.984, 12.153], [8.212, 4.478, 7.357], [10.207, 10.46, 11.615], [4.796, 1.503, 5.534], [8.204, 6.667, 10.221], [2.027, 4.667, 6.604], [3.078, 6.757, 10.128], [8.713, 0.205, 12.129], [5.137, 2.064, 9.733], [0.05, 9.358, 8.904], [5.318, 3.672, 9.542], [3.445, 0.324, 12.28], [6.06, 10.322, 11.973], [2.078, 7.764, 12.215], [6.69, 4.342, 6.814], [7.545, 0.778, 5.19], [4.416, 7.71, 5.919], [2.776, 3.269, 6.194], [7.353, 0.585, 11.37], [5.593, 3.934, 7.956], [2.401, 5.958, 5.636], [9.656, 5.201, 7.465], [9.346, 6.672, 6.854], [7.342, 2.174, 11.58], [8.824, 0.057, 5.918], [3.921, 4.066, 11.986], [0.713, 7.789, 11.35], [0.878, 8.265, 9.792], [1.202, 10.078, 6.011], [2.55, 5.073, 8.092], [4.798, 6.534, 8.236], [0.107, 6.291, 11.368], [3.998, 4.262, 10.28], [6.364, 1.635, 5.947], [6.634, 4.273, 10.236], [6.475, 1.238, 7.529], [7.869, 3.296, 10.581], [3.366, 1.736, 6.301], [7.773, 1.135, 8.512], [0.888, 9.844, 7.602], [3.394, 7.04, 11.684], [8.456, 7.984, 7.179], [6.737, 3.186, 5.702], [3.643, 5.643, 12.416], [7.412, 0.18, 9.774], [1.851, 8.677, 5.418], [4.994, 3.073, 19.32], [5.02, 1.95, 23.082], [1.57, 9.476, 17.785], [8.39, 3.107, 19.395], [10.31, 0.073, 17.824], [3.269, 0.801, 23.506], [1.653, 6.74, 17.759], [8.895, 1.481, 18.372], [3.267, 9.867, 21.979], [6.772, 9.865, 21.977], [3.03, 6.583, 15.321], [5.02, 3.202, 21.5], [8.55, 3.267, 14.477], [6.772, 8.493, 23.447], [10.27, 8.492, 23.458], [8.531, 8.454, 21.496], [6.808, 9.593, 19.857], [3.267, 6.054, 23.508], [4.982, 6.91, 17.758], [5.02, 0.478, 21.692], [10.267, 4.612, 21.983], [8.519, 5.73, 21.688], [6.771, 0.8, 23.505], [3.24, 9.571, 19.849], [8.583, 8.265, 19.443], [5.019, 7.2, 23.079], [1.475, 8.085, 19.325], [1.511, 8.454, 21.496], [8.522, 3.204, 21.499], [10.26, 9.672, 19.793], [8.496, 9.465, 17.786], [5.017, 4.405, 17.817], [1.519, 0.481, 21.69], [3.266, 4.613, 21.986], [5.018, 5.727, 21.693], [1.621, 3.15, 19.353], [6.765, 4.403, 19.815], [6.771, 3.242, 23.454], [3.37, 1.881, 19.619], [8.522, 0.481, 21.687], [7.124, 1.061, 16.267], [10.17, 7.116, 19.468], [1.518, 3.203, 21.503], [3.265, 8.493, 23.447], [6.769, 6.052, 23.506], [8.522, 1.948, 23.081], [6.769, 4.614, 21.982], [6.658, 5.669, 17.998], [5.02, 8.452, 21.496], [7.915, 6.534, 16.77], [4.702, 1.782, 17.47], [6.825, 0.276, 18.072], [10.166, 1.131, 16.071], [1.2, 1.394, 18.522], [10.25, 3.911, 19.741], [8.521, 7.2, 23.078], [6.897, 7.09, 19.417], [10.265, 3.24, 23.457], [8.56, 2.342, 16.199], [3.123, 0.369, 18.294], [1.516, 7.201, 23.08], [3.283, 4.442, 19.848], [10.266, 6.048, 23.508], [10.27, 9.862, 21.981], [10.269, 0.797, 23.508], [1.517, 5.729, 21.692], [5.036, 8.25, 19.349], [8.034, 3.875, 17.564], [6.593, 1.841, 19.344], [3.308, 5.696, 18.146], [3.269, 3.243, 23.458], [1.518, 1.947, 23.085], [1.101, 7.854, 15.073], [4.07, 1.884, 16.289], [2.056, 7.223, 15.241], [3.298, 7.091, 19.65], [1.385, 3.872, 10.033], [3.055, 1.062, 16.224], [8.31, 5.234, 15.181], [1.147, 2.784, 16.101], [5.184, 3.423, 12.557], [5.011, 9.775, 17.983], [6.501, 7.388, 11.093], [6.344, 3.228, 14.426], [10.077, 6.206, 17.19], [2.088, 4.04, 17.635], [4.38, 2.667, 15.399]]}, "run_times": ["melt and quench of 2 cells with the learned potential PET-MAD, 64 runs (159 atoms): 2,135 to 7,452 s each on 4 vCPUs (AMD EPYC, Intel Xeon).", "r²SCAN relaxation, 126 runs (159 atoms): 114 to 886 s each on 16 vCPUs (AMD EPYC, Intel Xeon).", "HSE06 single point, 4 runs (159 atoms): 567 to 666 s each on 16 vCPUs (AMD EPYC, Intel Xeon)."]}